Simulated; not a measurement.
{"formula": "Sc4GaSnN2", "space_group": "P-6m2", "property": "Mössbauer parameters", "of": {"nucleus": "119Sn"}, "method": {"name": "r²SCAN", "program": "dft", "known_error": "In our tests its isomer shifts missed 27 measured ones by 0.12 mm/s on average, and its splittings were typically a quarter off, and too large for tin(II)."}, "notes": ["The parameters are for atoms at rest. Velocities are for the γ ray of 23.87 keV. The splitting has the sign of eQVzz, for the excited level's tabulated quadrupole moment Q of −132 mb (Stone, IAEA, INDC(NDS)-0833, 2021).", "The isomer shift is against CaSnO₃ or SnO₂, from the density at the nucleus by a straight line that is fitted to the measured shifts of 27 sites. How well it ranks similar crystals hasn't been tested.", "Spin–orbit coupling is left out, which can move the gradients at and beside Sn. In our tests it moved some heavy elements' by next to nothing, and Bi's in Bi₂Se₃ by over half."], "values": {"sites": {"Sn": {"isomer_shift_mm_per_s": 2.13, "quadrupole_splitting_mm_per_s": 2.72, "Vzz_1e21_V_per_m2": -32.8, "asymmetry": 0, "Vzz_axis": "along c"}}}, "structure": {"cell": {"a": 3.26, "c": 14.197}, "sites": [["Sc", "2g", 0, 0, 0.3285], ["Sc", "2h", "1/3", "2/3", 0.1587], ["Ga", "1a", 0, 0, 0], ["Sn", "1d", "1/3", "2/3", 0.5], ["N", "2i", "2/3", "1/3", 0.246]], "relaxed_in": "r²SCAN", "starting_structure": "a calculated one from the Open Quantum Materials Database"}, "ground_state": {"method": "r²SCAN", "program": "dft", "energy_above_hull_meV_per_atom": 72, "magnetic_order": "none"}, "notes_on_the_results": {"notes": ["By Löwdin's projections, Sn's valence shell holds 1.48 s and 2.99 p electrons, of which the p orbital along the axis of Vzz holds 1.32 electrons, and the two across it 0.84 each on average. These counts move charge from anions to cations, so they compare only between sites with like neighbours, and to about 0.03 electron. In our tests such counts followed large changes of a gradient, but not always those of about 10%. In a few test crystals an s electron was worth about +3.6 mm/s of shift, and a p electron −0.4."]}, "run_times": {"this_property": ["r²SCAN single point with electric field gradients (8 atoms, 3,750 k-points): 18 s on 16 vCPUs (AMD EPYC).", "r²SCAN single point with electric field gradients (8 atoms, 1,815 k-points): 33 s on 4 vCPUs (AMD EPYC).", "r²SCAN single point (8 atoms, 900 k-points): 29 s on 4 vCPUs (AMD EPYC).", "Together these used 8.9 vCPU-minutes."]}}